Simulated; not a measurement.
{"formula": "Na3ZrV2S6", "space_group": "C2/m", "property": "magnetocrystalline anisotropy and orbital moments", "method": {"name": "r²SCAN with spin–orbit coupling, in the projected form, by second variation", "program": "dft", "known_error": "Our tests hardly cover such a crystal, and so don't give its error. r²SCAN has no unique form for spins that can tilt. On 60 random magnets with small cells, in the DFT code but with older PAW data and coarser k-meshes, the spin–orbit part in its multicollinear form, which we trust less, differed from the projected form's by a median of 21%, and had the other sign for 6. In the projected form, second variation came within 10% of self-consistent runs for 56 of the 58 of those that had both."}, "notes": ["These values belong to the calculated collinear order, which may well not be the real one, and another order would have others.", "The anisotropy is for 0 K, and includes the dipolar energy. We haven't tested the orbital moments against measurements.", "The remaining notes are on the crystal's structure and ground state.", "r²SCAN can choose the wrong magnetic order, or give one to a crystal that really has none."], "caution": "Some of these results are doubtful; see the notes after them.", "values": {"anisotropy_constant_MJ_per_m3": 0.099, "anisotropy_energy_meV_per_magnetic_atom": 0.07, "easy_axis": "[0.09 0.35 1]", "hard_axis": "[1 −0.56 0.71]", "direction_is_clear_of_the_known_error": null, "orbital_moments_μB": {"spins along [0.09 0.35 1]": {"V": -0.033}, "spins along [1 0.39 −0.15]": {"V": -0.026}}}, "structure": {"cell": {"a": 6.251, "b": 10.97, "c": 6.938, "beta": 107.66}, "sites": [["Na", "2a", 0, 0, 0], ["Na", "4g", 0, 0.3361, 0], ["Zr", "2d", 0, 0.5, 0.5], ["V", "4h", 0, 0.1722, 0.5], ["S", "4i", 0.2277, 0, 0.7099], ["S", "8j", 0.2436, 0.3305, 0.7158]], "relaxed_in": "r²SCAN", "starting_structure": "a calculated one from the Alexandria database"}, "ground_state": {"method": "r²SCAN", "program": "dft", "energy_above_hull_meV_per_atom": 0, "magnetic_order": "antiferromagnetic"}, "notes_on_the_results": {"notes": ["In the calculated order, spins are opposed in half of the V–V pairs at 3.56 Å and in none at 3.78 Å. The real crystal's pattern can be another.", "These values may be far off, even in sign, since it is an insulator whose V has 2 of one spin's d orbitals, and none of the other's, over 80% full.", "Spin–orbit coupling is added to the collinear state by second variation. In r²SCAN the spin moments within atomic spheres are V ±2.01 μB. Without spin–orbit coupling, and on a rough k-mesh, the gap is about 0.5 eV.", "The easiest direction comes out as [0.09 0.35 1]. Spins along [1 0.39 −0.15] cost 0.070 meV per magnetic atom more, and along [1 −0.56 0.71], the hardest, 0.135. The barrier between the first two is K = 0.099 MJ/m³. In our tests on insulators semilocal functionals have missed by as much as this K, so which direction is easiest is in some doubt. The order has less symmetry than the crystal, and this is for the domain whose spins are reversed by the shortest step along [1 −1 0] and kept by that along [110].", "In meV per magnetic atom, the energy along [1 0.39 −0.15] less that along [0.09 0.35 1] is made of +0.082 from spin–orbit coupling in second variation and −0.012 from the dipolar fields between the atoms (without a sample's shape). Half the change in each element's spin–orbit energy is Na +0.000, Zr −0.005, V +0.070, S +0.017. That splits what two elements cause together equally between them, and would add up to the first part if second order were exact.", "Orbital moments are means over a site's atoms, projected on orthogonalised (Löwdin) atomic orbitals, in second variation, and positive where parallel to the atom's spin.", "The dipolar part is summed over the spin density of the run without spin–orbit coupling. It leaves out each atom's field on itself, taking an atom to be all the points that lie nearest to it. With touching spheres as the atoms, it would be −0.011 meV per magnetic atom, in place of −0.012.", "In its projected form, r²SCAN sees the spin density only along the direction that is being tested, so a tilt of the spins away from that direction has no exchange field.", "The finest k-mesh has 384 points, with a smearing of 0.05 eV. The directions are compared by their free energies at that smearing. The PAW data and the cutoff, of 429 eV, are the defaults of the DFT code.", "The remaining notes are on the crystal's structure and ground state.", "In its magnetic order, a distortion strains the crystal by up to 0.8% and shifts atoms by up to 0.08 Å, which is averaged out in the structure that is given.", "Without a U, the gap in r²SCAN of a compound with moments on an open d shell can be several times too narrow."]}, "run_times": {"this_property": ["r²SCAN single point (24 atoms, 48 k-points, spin-polarised): 70 s on 8 vCPUs (Intel Xeon).", "NumPy and SciPy, dipolar sum over the spin density: 25 s on 8 vCPUs (Intel Xeon).", "r²SCAN single point with force-theorem magnetic anisotropy, continued from the converged state, 2 runs (24 atoms, 48 k-points, spin-polarised): 3.7 min and 14 min (384-point k-mesh for the non-self-consistent bands) on 8 vCPUs (Intel Xeon).", "Together these used 2.6 vCPU-hours."]}}